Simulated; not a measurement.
{"formula": "LaInSn2Br8", "space_group": "P2/m", "property": "spin–orbit splittings at the band edges", "method": {"name": "r²SCAN with spin–orbit coupling", "program": "dft", "known_error": "In our tests on 11 semiconductors with no atom heavier than tellurium, r²SCAN's split-off energies were typically 5% under the measured ones (in Carrier and Wei, arXiv:cond-mat/0403409), while its gaps are usually too narrow, and its spin splittings have had only one test against measurement (Sakano et al., arXiv:1205.3005)."}, "notes": ["The bands, and so the gap, were made self-consistent with spin–orbit coupling, with no atom moved.", "The crystal has an inversion, which with time reversal keeps every level twofold, so no band's spins are split.", "Coordinates of k are in the reciprocal axes of the conventional cell.", "The remaining notes are on the crystal's structure and ground state.", "The gap of a halide in r²SCAN+rVV10 is typically 25 to 35% too narrow, by our tests."], "structure": {"cell": {"a": 6.819, "b": 8.991, "c": 7.127, "beta": 90.87}, "sites": [["La", "1a", 0, 0, 0], ["In", "1b", 0, 0.5, 0], ["Sn", "2l", 0.5, 0.2569, 0.5], ["Br", "2m", 0.2376, 0, 0.6564], ["Br", "2n", 0.2622, 0.5, 0.6295], ["Br", "4o", 0.2616, 0.2327, 0.1498]], "relaxed_in": "r²SCAN+rVV10", "starting_structure": "a calculated one from the Alexandria database"}, "values": {"r²SCAN_gap_without_the_coupling_eV": 2.02, "r²SCAN_gap_with_the_coupling_eV": 1.97, "valence_top_at": "zone-boundary point k = (0, 0.5, 0)", "conduction_bottom_at": "near k = (0.18, 0, −0.03)", "valence_spin_splitting_meV": 0, "valence_spin_splitting_coefficient_α_eV_Å": 0, "conduction_spin_splitting_meV": 0, "conduction_spin_splitting_coefficient_α_eV_Å": 0}, "ground_state": {"method": "r²SCAN+rVV10", "program": "dft", "energy_above_hull_meV_per_atom": 92, "magnetic_order": "none"}, "notes_on_the_results": {"notes": ["Without the coupling, neither edge is a threefold level that lies clear of the other bands, so no split-off energy is given."]}, "run_times": {"this_property": ["r²SCAN single point, 2 runs (12 atoms): 21 s (24 k-points) and 39 s (96 k-points) on 4 vCPUs (Intel Xeon).", "r²SCAN single point with band energies, 2 runs (12 atoms, 24 k-points): 4 s (bands at 42 k-points) and 13 s (bands at 72 k-points) on 16 vCPUs.", "r²SCAN single point with band energies, 2 runs (12 atoms, 24 k-points): 18 s (bands at 20 k-points) and 35 s (bands at 30 k-points) on 4 vCPUs (Intel Xeon).", "r²SCAN+SOC single point with band energies (12 atoms, 24 k-points, with a search for the band edges over many further k-points): 8 s on 16 vCPUs (AMD EPYC).", "Together these used 14 vCPU-minutes."]}}